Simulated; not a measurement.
{"formula": "HfNbV4", "space_group": "F-43m", "property": "orbital make-up of the electronic states", "method": {"name": "r²SCAN, with Löwdin's projections of the states", "program": "our DFT code", "known_error": "In our tests on 61 crystals, our DFT code and VASP agreed within 0.05 eV on a centre and 1 point on a share nine times in ten, but another choice of orbitals often changes a share by 10 to 60% of itself, and typically moves a centre by 0.1 eV, or by 0.3 for an early metal's d and 0.7 for a metal's p."}, "notes": ["Our DFT code projects the states on free atoms' orbitals, made orthogonal by Löwdin's method, and our own script averages over energy, so counts and shares are approximate.", "A shell's centre is the mean energy of the middle 80% of its filled states, over all its element's atoms, and its marks are the means around their 10% and 90% points. Its count includes its share of the bonds, so a formally empty shell has one too.", "Energies are from the Fermi level, and states are counted down to −17 eV. A shell may have gaps between its marks, so its centre is a mean and needn't be a level. Weight in a distant band can pull a mark far out, and the centre too.", "Densities of states are of both spins, and are converged to about 5%, except beside narrow peaks and in dips. Those at the Fermi level are averaged over about 0.1 eV, so beside a steep edge they take in its tail.", "The rest of the states lies in shells that aren't named, such as most elements' outer s, or in no orbital, as between the atoms. Most metals' empty p shells aren't projected on, so their neighbours' counts and shares take in part of that weight.", "These states are calculated without spin–orbit coupling, which would split Hf 5d."], "caution": "The crystal's structure or ground state is in some doubt; see the notes after the results.", "values": {"filled_shells": {"Hf 5d": {"electrons_per_atom": 3.1, "centre_eV": -1.29, "lower_mark_eV": -3.0, "upper_mark_eV": -0.2}, "Nb 4d": {"electrons_per_atom": 4.4, "centre_eV": -1.28, "lower_mark_eV": -3.0, "upper_mark_eV": -0.3}, "V 3d": {"electrons_per_atom": 4.0, "centre_eV": -1.08, "lower_mark_eV": -2.7, "upper_mark_eV": -0.2}}, "states_at_the_fermi_level_per_eV_per_atom": 1.47, "mean_states_per_eV_per_atom_in_ranges_from_the_fermi_level": {"−1.5 to 0 eV": 1.94, "−0.3 to 0 eV": 2.05, "0 to 0.3 eV": 1.2, "0 to 1.5 eV": 0.68}, "shares_at_the_fermi_level_percent": {"V 3d": 62, "Hf 5d": 12, "Nb 4d": 10, "the rest": 16}, "states_at_the_fermi_level_per_eV_per_atom_of_its_element": {"Hf 5d": 1.08, "Nb 4d": 0.88, "V 3d": 1.36}}, "structure": {"cell": {"a": 7.208}, "sites": [["Hf", "4a", 0, 0, 0], ["Nb", "4c", 0.25, 0.25, 0.25], ["V", "16e", 0.6252, 0.6252, 0.6252]], "relaxed_in": "r²SCAN", "starting_structure": "a calculated one from the Alexandria database"}, "ground_state": {"method": "r²SCAN", "program": "our DFT code", "energy_above_hull_meV_per_atom": 30, "magnetic_order": "ferromagnetic", "kind_of_order_is_decided_in_this_method": false}, "notes_on_the_results": {"notes": ["Within 1.5 eV of the Fermi level the density of states, per eV and atom and averaged over about 0.1 eV, is highest (2.63) at −0.40 eV. It stays above half of that from −1.28 to +0.08 eV. Within 1.5 eV of the Fermi level it is lowest (0.30) at +0.45 eV.", "The remaining notes are on the crystal's structure and ground state.", "The magnetic order is undecided, since the lowest states are too close to rank with confidence. DFT often gives a metal weak moments that the real one lacks, so this one's may not be real."]}, "run_times": {"this_property": ["Our DFT code, r²SCAN single point with density of states (6 atoms, 9×9×9 k-mesh, 16×16×16 k-mesh for the density of states, spin-polarised): 75 s on 4 vCPUs (AMD EPYC)."]}}